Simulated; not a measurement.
{"formula": "CrV3O9", "space_group": "C2/c", "property": "Bader charges", "method": {"name": "r²SCAN+U (U = 1 eV on Cr and 1 eV on V), with Bader's analysis of the density", "program": "our DFT code", "known_error": "In our tests on over 100 crystals, our DFT code's and VASP's mean charges of an element differed by 0.01 e in the median, and by about 0.3 e at most, in perchlorates, where our DFT code's match a calculation with all the electrons."}, "notes": ["Sites are numbered by element in the order of the structure's list, and are given only where an element's atoms differ by 0.05 e or more.", "A Bader charge is not an oxidation state: in a salt it's usually smaller, and in an alloy it also counts how the atoms share the space.", "Our own script averages the atoms' charges, and gives any maximum of the density on a bond between two like atoms of a non-metal or metalloid to those atoms.", "The remaining notes are on the crystal's structure and ground state.", "In our tests on oxides, the gap in r²SCAN with a U missed measured ones by 0.5 eV on average, and was about as often too wide as too narrow.", "r²SCAN+U can choose the wrong magnetic order, or give one to a crystal that really has none."], "structure": {"cell": {"a": 13.934, "b": 6.939, "c": 9.947, "beta": 125.88}, "sites": [["Cr", "4c", 0.25, 0.25, 0], ["V", "4e", 0, 0.4809, 0.25], ["V", "8f", 0.1233, 0.1024, 0.1819], ["O", "4a", 0, 0, 0], ["O", "8f", 0.0745, 0.3309, 0.1967], ["O", "8f", 0.1003, 0.3832, 0.9093], ["O", "8f", 0.1645, 0.0346, 0.8443], ["O", "8f", 0.2339, 0.1266, 0.1638]], "relaxed_in": "r²SCAN+U (U = 1 eV on Cr and 1 eV on V)", "starting_structure": "a calculated one from the Alexandria database"}, "values": {"mean_charges_e": {"Cr": 2.0, "V": 2.33, "O": -1.0}, "charges_of_unlike_sites_e": {"O1": -1.05, "O2": -1.04, "O3": -0.98, "O4": -0.98, "O5": -0.97}, "mean_basin_volumes_Å3": {"Cr": 7.6, "V": 7.7, "O": 17.1}}, "ground_state": {"method": "r²SCAN+U", "program": "our DFT code", "energy_above_hull_meV_per_atom": 16, "magnetic_order": "antiferromagnetic"}, "notes_on_the_results": {"notes": ["The basins leave out 5% of the cell, where the density is under 0.001 electrons per bohr³."]}, "run_times": {"this_property": ["Our DFT code, r²SCAN+U single point with Bader charges (26 atoms, 108 k-points, spin-polarised): 67 s on 16 vCPUs (AMD EPYC)."]}}